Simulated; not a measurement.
{"formula": "SrCoGa4", "space_group": "Pmma", "property": "surface energy and work function", "of": {"face": "(1 0 1)", "terminations": ["Ga, with Sr at 0.77 Å beneath it as cut", "Sr, with Ga at 0.25 Å beneath it as cut"]}, "method": {"name": "r²SCAN on a slab", "program": "dft", "known_error": "In our r²SCAN tests, work functions were 0.2 eV too low on average and up to 0.7 (37 faces of 16 crystals), and five elements' mean surface energies within 21% of measurement; compounds' are untested."}, "notes": ["The slab has no spin, so any moment that Co would take up at the face is left out.", "The surface stress is rough: in our test on one face of a metal, it went from 0.8 to 1.9 N/m with the mesh and the thickness.", "The cut breaks 26.3 Sr–Ga (3.16 to 3.46 Å), 14.3 Ga–Ga (2.79 to 2.97 Å) and 2.4 Co–Ga (2.28 Å) bonds per nm², for the two new faces together.", "The slab's two sides differ, so its energy and stress are their means, and any pair of numbers is in the order of the terminations.", "The slab is bare and stoichiometric. A learned potential (PET-OMat) chose its cut and starting positions, from which r²SCAN relaxed it, with its middle held. A reconstruction may have been missed, and no other thickness was tried.", "The remaining notes are on the crystal's structure and ground state.", "r²SCAN puts the magnetic metals Cr, Fe and Co too low in energy beside many of their compounds, so one that has been made can seem unstable, most of all where that element is among its competing phases."], "structure": {"cell": {"a": 7.693, "b": 3.963, "c": 7.251}, "sites": [["Sr", "2e", 0.25, 0, 0.396], ["Co", "2e", 0.25, 0, 0.8306], ["Ga", "2a", 0, 0, 0], ["Ga", "2f", 0.25, 0.5, 0.0557], ["Ga", "4j", 0.0733, 0.5, 0.7216]], "relaxed_in": "r²SCAN", "starting_structure": "a calculated one from the Alexandria database", "slab": {"atoms": 24, "thickness_A": 10.6, "surface_cell": {"a": 3.96, "b": 10.57, "gamma": 90.0}}}, "values": {"mean_surface_energy_J_per_m2": 1.14, "work_function_eV": [3.67, 3.14], "mean_tensile_surface_stress_averaged_over_directions_N_per_m": 0.7, "outer_atoms_move_out_from_slab_middle_A": [{"Ga": -0.02}, {"Sr": -0.16}]}, "ground_state": {"method": "r²SCAN", "program": "dft", "energy_above_hull_meV_per_atom": 59, "magnetic_order": "none"}, "notes_on_the_results": {"notes": ["Another cut of this face gives 1.13 J/m²."]}, "run_times": {"this_property": ["The learned potential PET-OMat, first guess at the structure, which DFT may not use (12 atoms): 9 s on 4 vCPUs (Intel Xeon).", "The learned potential PET-OMat, screening and relaxations of candidate slabs, 3 runs (at most 112 atoms): from 72 s (1 face) to 6.0 min (13 faces) on 16 vCPUs, summing to 9.2 min.", "r²SCAN relaxation in a fixed cell, 5 runs (cell with vacuum): from 17 s (24 atoms, 50 k-points, 4 steps) to 3.3 min (48 atoms, 20 k-points, 8 steps) on 16 vCPUs, summing to 9.3 min.", "r²SCAN single point, 3 runs: from 49 s (12 atoms, 1,008 k-points) to 2.9 min (24 atoms, 546 k-points) on 4 vCPUs, summing to 5.6 min.", "r²SCAN single point, 7 runs: from 26 s (12 atoms, 1,008 k-points) to 2.8 min (48 atoms, 56 k-points, cell with vacuum) on 16 vCPUs (Intel Xeon), summing to 13 min.", "Together these used 8.7 vCPU-hours.", "These runs were for 5 cuts of its faces together."]}}